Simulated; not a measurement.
{"formula": "Zn3P2", "space_group": "P4_2/nmc", "property": "the gap in a hybrid whose exact exchange follows the crystal's screening at every distance", "method": {"name": "a range-separated dielectric-dependent hybrid, starting from the crystal as relaxed in r²SCAN", "program": "dft", "run_in": "DD-RSH-CAM with spin–orbit coupling", "in_general": "DD-RSH-CAM (Chen et al., 2018, Phys. Rev. Materials 2, 073803) has full exact exchange at short range, and at long range a share 1/ε∞, by r²SCAN. Elements beyond Ni bring spin–orbit coupling, except beside some lanthanides. Zero-point motion is omitted. On 37 semiconductors without O or Cu, at measured cells, its mean error was 0.16 eV, and plain HSE06's 0.22. Many oxides' gaps are 0.5 to 1 eV too wide. The DFT code gives the permittivity, the screening and the levels. Our own scripts fit the range, and find the band edges, taking levels between the k-mesh's points from a like hybrid of shorter range."}, "notes": ["The DFT code calculated the crystal as relaxed in r²SCAN, with no atom moved, and made its orbitals self-consistent in the dielectric-dependent hybrid DD-RSH-CAM. Here its share of exact exchange falls from 100% at short range to 8.6% at long range, and the rest is PBE's. The share is half way down when two electrons are 0.38 Å apart."], "values": {"band_gap_by_DD-RSH-CAM_in_eV": 1.37, "excess_of_the_least_direct_gap_over_the_band_gap_by_DD-RSH-CAM_in_eV": 0, "electronic_permittivity_by_r²SCAN": 11.66, "inverse_range_of_the_screening_in_Å⁻¹": 1.25}, "structure": {"origin_choice": 2, "cell": {"a": 8.03, "c": 11.336}, "sites": [["Zn", "8g", 0.25, 0.0335, 0.1354], ["Zn", "8g", 0.25, 0.5029, 0.3972], ["Zn", "8g", 0.25, 0.5336, 0.8568], ["P", "4c", 0.75, 0.25, 0.0029], ["P", "4d", 0.25, 0.25, 0.4957], ["P", "8f", 0.0038, 0.9962, 0.25]], "relaxed_in": "r²SCAN", "starting_structure": "a measured one from the Crystallography Open Database"}, "notes_on_the_results": {"notes": ["The share at long range is the inverse of the electronic permittivity, which by perturbation theory in r²SCAN is 11.7, the mean of the principal values 11.6, 11.6 and 11.7.", "The inverse range, μ = 1.25 Å⁻¹, is fitted to the screening, as calculated at 1674 wavevectors in the random-phase approximation on r²SCAN's bands.", "Band gap in DD-RSH-CAM, with spin–orbit coupling: 1.37 eV, direct, at Γ. Without the coupling the band gap is 1.39 eV. The change that the coupling makes was found on a coarser k-mesh."]}, "run_times": {"this_calculation": ["r²SCAN DFPT permittivity and Born charges with their ground state (40 atoms, 64 k-points, 240-point k-mesh for the field's response in a reduced basis): 39 min on 32 vCPUs (Intel Xeon).", "RPA@r²SCAN dielectric matrix at one q-point with its ground state (40 atoms, 1 k-point, 3,049 empty bands, 100 eV screening cutoff): 89 s on 16 vCPUs (AMD EPYC).", "DD-RSH-CAM single point (40 atoms, 3×3×3 k-mesh): 3.4 min on 32 vCPUs (Intel Xeon).", "DD-RSH-CAM single point (40 atoms, 4 k-points): 1.8 min on 16 vCPUs (AMD EPYC).", "DD-RSH-CAM's screened stand-in single point with band energies (40 atoms, 3×3×3 k-mesh, bands at 3 k-points): 4.1 min on 32 vCPUs (AMD EPYC).", "DD-RSH-CAM's screened stand-in single point with band energies (40 atoms, 4 k-points, bands at 3 k-points): 2.3 min on 16 vCPUs (AMD EPYC).", "r²SCAN+SOC single point with band energies (40 atoms, 3×3×3 k-mesh, with a search for the band edges over many further k-points): 45 min on 16 vCPUs (AMD EPYC).", "DD-RSH-CAM+SOC single point (40 atoms, 4 k-points): 19 min on 32 vCPUs (AMD EPYC).", "Together these used 48 vCPU-hours."]}}